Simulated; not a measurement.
{"formula": "Y3Mg3Ag2", "space_group": "P-62m", "property": "electric field gradients and quadrupole couplings", "method": {"name": "r²SCAN", "program": "dft", "known_error": "In our tests on 74 crystals, 83 quadrupole couplings of various elements lay typically 10% from the measured ones, and within 25% four times in five, though small ones can be far off."}, "notes": ["The gradients are for atoms at rest. Vzz is the tensor's principal value of largest size. A coupling is the size of eQVzz/h, for the isotope's tabulated quadrupole moment Q (Stone, IAEA, INDC(NDS)-0833, 2021)."], "caution": "Some of these results are doubtful; see the notes after them.", "structure": {"cell": {"a": 7.859, "c": 3.814}, "sites": [["Y", "3f", 0.4166, 0, 0], ["Mg", "3g", 0.7691, 0, 0.5], ["Ag", "2d", "1/3", "2/3", 0.5]], "relaxed_in": "r²SCAN", "starting_structure": "a calculated one from the Alexandria database"}, "values": {"sites": {"Y": {"Vzz_1e21_V_per_m2": 5.1, "asymmetry": 0.58}, "Mg": {"Vzz_1e21_V_per_m2": -1.22, "asymmetry": 0.69, "Vzz_axis": "at right angles to c", "isotope": "25Mg", "quadrupole_coupling_size_MHz": 5.86, "highest_NQR_line_MHz": 1.63}, "Ag": {"Vzz_1e21_V_per_m2": 5.89, "asymmetry": 0.0}}}, "ground_state": {"method": "r²SCAN", "program": "dft", "energy_above_hull_meV_per_atom": 64, "magnetic_order": "none"}, "notes_on_the_results": {"notes": ["At Y and Ag, a coarser mesh of k-points may change the gradient by up to a quarter, or by 0.04 × 10²¹ V/m² where it is small."]}, "run_times": {"this_property": ["r²SCAN single point with electric field gradients (8 atoms, 2,541 k-points): 18 s on 16 vCPUs (AMD EPYC).", "r²SCAN single point with electric field gradients (8 atoms, 1,088 k-points): 34 s on 4 vCPUs (AMD EPYC).", "Together these used 7.1 vCPU-minutes."]}}